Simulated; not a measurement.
{"series": "on α-cristobalite SiO₂(101) with 4.9 single silanols per nm²: first NiL₂ binds at O–H and loses L as HL; and in this step H₂O replaces the grafted group's L with OH, releasing HL", "what_changes": "the ligand L", "about": "These values are gathered from the members' own records, and the series may have further members that aren't given here. A pair of members is compared in the methods that have both. The methods disagree on it if two put it in opposite orders, each by more than any stated margin, and it's otherwise too close to tell if one is within that margin. Signs are counted likewise. A percentage is null where the mean size is within the margin. Agreement between methods doesn't show that they're right.", "quantities": [{"quantity": "the barrier from the lowest earlier minimum on the surface to the saddle, in eV"}, {"quantity": "the largest rise on the whole way from the reactants to the products, any desorption included, in eV", "methods_and_checks": ["Plane-wave PAW DFT on slabs in the DFT code, with no zero-point terms. A learned potential proposed the structures, r²SCAN+rVV10 converged them, and any other method is a single point on those. This sort of step missed our check against measurements. Against 4 measured apparent activation energies, of silanes with silica's OH and of water with Al–CH₃, with zero-point terms added, r²SCAN+rVV10 was off by 0.27 eV on average (31% of their mean size), and too low in 2. On the same structures the error was 0.26 eV (30%) in HSE06-D3(BJ), 0.28 eV (33%) in rev-vdW-DF2, 0.48 eV (56%) in RPBE. Of 5 differences over 0.3 eV between those cases, r²SCAN+rVV10 had the right sign in 3, and was off by 0.45 eV (55%) on average. One reference was measured in supercritical CO₂, and one is our slope through two measured rates. No barrier of a metal precursor, or on a nitride, was checked. As a rough test of energies, one molecule's ligand exchanges in r²SCAN+rVV10 released this share of a whole cycle's measured heat, which includes the film's condensation: 72% for Al₂O₃. RPBE has no dispersion term, so can put a state that dispersion binds, as it does a large adsorbed molecule, far too high. The methods' agreement is therefore also counted without it."], "members": [{"member": "Cp", "note": "Its own record lists a doubt.", "r²SCAN+rVV10": 1.55, "HSE06-D3(BJ)": 1.42, "rev-vdW-DF2": 1.59, "RPBE": 1.49, "ωB97M-V": 1.45}, {"member": "EtCp", "note": "Its own record lists a doubt.", "r²SCAN+rVV10": 1.75, "HSE06-D3(BJ)": 1.62, "rev-vdW-DF2": 1.79, "RPBE": 1.23, "ωB97M-V": 1.64}, {"member": "acac", "note": "Its own record lists a doubt.", "r²SCAN+rVV10": 2.48, "HSE06-D3(BJ)": 2.39, "rev-vdW-DF2": 2.05, "RPBE": 1.72, "ωB97M-V": 2.53}, {"member": "dmamp", "note": "Its own record lists a doubt. ", "r²SCAN+rVV10": 2.12, "HSE06-D3(BJ)": 1.98, "rev-vdW-DF2": 1.88, "RPBE": 0.63, "ωB97M-V": 1.98}, {"member": "dmap", "note": "Its own record lists a doubt.", "r²SCAN+rVV10": 2.09, "HSE06-D3(BJ)": 1.98, "rev-vdW-DF2": 1.77, "RPBE": 0.76, "ωB97M-V": 2.0}, {"member": "iPr-amd", "note": "No path was found."}], "agreement": {"margin": 0.03, "all methods but RPBE": {"on_each_member's_sign": {"agree": 5, "disagree": 0}, "on_each_pair's_order": {"agree": 8, "disagree": 0, "too_close_to_tell": 2}}, "all methods": {"on_each_member's_sign": {"agree": 5, "disagree": 0}, "on_each_pair's_order": {"agree": 4, "disagree": 6}}, "HSE06-D3(BJ) against r²SCAN+rVV10": {"on_each_member's_sign": {"agree": 5, "disagree": 0}, "on_each_pair's_order": {"agree": 9, "disagree": 0, "too_close_to_tell": 1}, "mean_difference": -0.12, "mean_absolute_difference_as_percent_of_the_mean_size": 6.0, "mean_absolute_difference_in_changes_between_members_as_percent_of_their_mean_size": 5.4}, "rev-vdW-DF2 against r²SCAN+rVV10": {"on_each_member's_sign": {"agree": 5, "disagree": 0}, "on_each_pair's_order": {"agree": 8, "disagree": 0, "too_close_to_tell": 2}, "mean_difference": -0.182, "mean_absolute_difference_as_percent_of_the_mean_size": 10.7, "mean_absolute_difference_in_changes_between_members_as_percent_of_their_mean_size": 58.3}, "ωB97M-V against r²SCAN+rVV10": {"on_each_member's_sign": {"agree": 5, "disagree": 0}, "on_each_pair's_order": {"agree": 9, "disagree": 0, "too_close_to_tell": 1}, "mean_difference": -0.078, "mean_absolute_difference_as_percent_of_the_mean_size": 4.9, "mean_absolute_difference_in_changes_between_members_as_percent_of_their_mean_size": 17.9}, "RPBE against r²SCAN+rVV10": {"on_each_member's_sign": {"agree": 5, "disagree": 0}, "on_each_pair's_order": {"agree": 4, "disagree": 5, "too_close_to_tell": 1}, "mean_difference": -0.832, "mean_absolute_difference_as_percent_of_the_mean_size": 41.6, "mean_absolute_difference_in_changes_between_members_as_percent_of_their_mean_size": 164.6}}}, {"quantity": "the saddle's energy from the gas, in eV"}, {"quantity": "the adsorption energy, in eV"}, {"quantity": "the reaction energy, in eV", "methods_and_checks": ["Plane-wave PAW DFT on slabs in the DFT code, with no zero-point terms. A learned potential proposed the structures, r²SCAN+rVV10 converged them, and any other method is a single point on those. This sort of step missed our check against measurements. Against 4 measured apparent activation energies, of silanes with silica's OH and of water with Al–CH₃, with zero-point terms added, r²SCAN+rVV10 was off by 0.27 eV on average (31% of their mean size), and too low in 2. On the same structures the error was 0.26 eV (30%) in HSE06-D3(BJ), 0.28 eV (33%) in rev-vdW-DF2, 0.48 eV (56%) in RPBE. Of 5 differences over 0.3 eV between those cases, r²SCAN+rVV10 had the right sign in 3, and was off by 0.45 eV (55%) on average. One reference was measured in supercritical CO₂, and one is our slope through two measured rates. No barrier of a metal precursor, or on a nitride, was checked. As a rough test of energies, one molecule's ligand exchanges in r²SCAN+rVV10 released this share of a whole cycle's measured heat, which includes the film's condensation: 72% for Al₂O₃. RPBE has no dispersion term, so can put a state that dispersion binds, as it does a large adsorbed molecule, far too high. The methods' agreement is therefore also counted without it."], "members": [{"member": "Cp", "note": "Its own record lists a doubt.", "r²SCAN+rVV10": 0.71, "HSE06-D3(BJ)": 0.64, "rev-vdW-DF2": 0.95, "RPBE": 0.73, "ωB97M-V": 0.59}, {"member": "EtCp", "note": "Its own record lists a doubt.", "r²SCAN+rVV10": 0.79, "HSE06-D3(BJ)": 0.71, "rev-vdW-DF2": 0.93, "RPBE": 0.29, "ωB97M-V": 0.74}, {"member": "acac", "note": "Its own record lists a doubt.", "r²SCAN+rVV10": 1.09, "HSE06-D3(BJ)": 1.09, "rev-vdW-DF2": 0.81, "RPBE": 0.48, "ωB97M-V": 1.17}, {"member": "dmamp", "note": "Its own record lists a doubt. ", "r²SCAN+rVV10": 1.25, "HSE06-D3(BJ)": 1.2, "rev-vdW-DF2": 1.04, "RPBE": 0.36, "ωB97M-V": 1.21}, {"member": "dmap", "note": "Its own record lists a doubt. The program warned of one of its states in rev-vdW-DF2.", "r²SCAN+rVV10": 1.25, "HSE06-D3(BJ)": 1.19, "rev-vdW-DF2": 1.19, "RPBE": 0.41, "ωB97M-V": 1.24}, {"member": "iPr-amd", "note": "Its value was withheld."}], "agreement": {"margin": 0.03, "all methods but RPBE": {"on_each_member's_sign": {"agree": 5, "disagree": 0}, "on_each_pair's_order": {"agree": 6, "disagree": 2, "too_close_to_tell": 2}}, "all methods": {"on_each_member's_sign": {"agree": 5, "disagree": 0}, "on_each_pair's_order": {"agree": 2, "disagree": 7, "too_close_to_tell": 1}}, "HSE06-D3(BJ) against r²SCAN+rVV10": {"on_each_member's_sign": {"agree": 5, "disagree": 0}, "on_each_pair's_order": {"agree": 9, "disagree": 0, "too_close_to_tell": 1}, "mean_difference": -0.052, "mean_absolute_difference_as_percent_of_the_mean_size": 5.1, "mean_absolute_difference_in_changes_between_members_as_percent_of_their_mean_size": 11.7}, "rev-vdW-DF2 against r²SCAN+rVV10": {"on_each_member's_sign": {"agree": 5, "disagree": 0}, "on_each_pair's_order": {"agree": 6, "disagree": 2, "too_close_to_tell": 2}, "mean_difference": -0.034, "mean_absolute_difference_as_percent_of_the_mean_size": 18.3, "mean_absolute_difference_in_changes_between_members_as_percent_of_their_mean_size": 90.3}, "ωB97M-V against r²SCAN+rVV10": {"on_each_member's_sign": {"agree": 5, "disagree": 0}, "on_each_pair's_order": {"agree": 9, "disagree": 0, "too_close_to_tell": 1}, "mean_difference": -0.028, "mean_absolute_difference_as_percent_of_the_mean_size": 5.9, "mean_absolute_difference_in_changes_between_members_as_percent_of_their_mean_size": 28.6}, "RPBE against r²SCAN+rVV10": {"on_each_member's_sign": {"agree": 5, "disagree": 0}, "on_each_pair's_order": {"agree": 3, "disagree": 6, "too_close_to_tell": 1}, "mean_difference": -0.564, "mean_absolute_difference_as_percent_of_the_mean_size": 56.2, "mean_absolute_difference_in_changes_between_members_as_percent_of_their_mean_size": 140.3}}}]}